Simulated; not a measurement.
{"formula": "Mg2ScPaS6", "space_group": "R3", "property": "spin–orbit splittings at the band edges", "method": {"name": "r²SCAN with spin–orbit coupling", "program": "dft", "known_error": "In our tests on 11 semiconductors with no atom heavier than tellurium, r²SCAN's split-off energies were typically 5% under the measured ones (in Carrier and Wei, arXiv:cond-mat/0403409), while its gaps are usually too narrow, and its spin splittings have had only one test against measurement (Sakano et al., arXiv:1205.3005)."}, "notes": ["The bands, and so the gap, were made self-consistent with spin–orbit coupling, with no atom moved.", "Coordinates of k are in the reciprocal axes of the conventional cell.", "The remaining notes are on the crystal's structure and ground state.", "Few compounds of Pa have been made, so a missing competing phase is likelier than usual.", "The gap in r²SCAN is typically 20 to 30% too narrow, by our tests.", "With spin–orbit coupling a gap in r²SCAN is usually too narrow, so it needn't be nearer the real one than the gap without."], "structure": {"cell": {"a": 6.53, "c": 17.88}, "sites": [["Mg", "3a", 0, 0, 0], ["Mg", "3a", 0, 0, 0.4984], ["Sc", "3a", 0, 0, 0.1926], ["Pa", "3a", 0, 0, 0.6915], ["S", "9b", 0.0016, 0.6937, 0.0997], ["S", "9b", 0.0214, 0.3523, 0.2641]], "relaxed_in": "r²SCAN", "starting_structure": "a calculated one from the Alexandria database"}, "values": {"r²SCAN_gap_without_the_coupling_eV": 2.12, "r²SCAN_gap_with_the_coupling_eV": 1.9, "valence_top_at": "near k = (0.29, 0.21, 0.4)", "conduction_bottom_at": "near k = (0.39, 0.03, 0.53)", "valence_spin_splitting_meV": 76, "conduction_spin_splitting_meV": 22, "conduction_spin_splitting_coefficient_α_eV_Å": 0.12}, "ground_state": {"method": "r²SCAN", "program": "dft", "energy_above_hull_meV_per_atom": 49, "magnetic_order": "none"}, "notes_on_the_results": {"notes": ["Without the coupling, neither edge is a threefold level that lies clear of the other bands, so no split-off energy is given.", "Spins at the valence edge: the band's two branches lie 76 meV apart. The edge is a valley away from the k-points at which time reversal makes them meet, so it has no linear coefficient. Of such points the band comes nearest to the edge at the zone-boundary point k = (0.5, 0, 0.5), 68 meV lower, near which its branches part by 2αk, with α of 0.57 eV Å roughly along [1 −3 −1] and 0.07 across it.", "Spins at the conduction edge: the band's two branches lie 22 meV apart. The edge lies 0.112 Å⁻¹ from the zone-boundary point k = (0.5, 0, 0.5), where time reversal makes them meet, and 6.1 meV lower than the band there. Near that point they part by 2αk, with a linear coefficient α of 0.12 eV Å roughly along [3 2 0], 0.09 roughly along [2 0 3], and next to nothing at right angles to both. The spins point towards the point or away from it, in a radial pattern, one way where k lies roughly along [1 3 0] and the other way where it lies across that. Their component along any one axis makes up at most 69% of their squared length, with each direction of k weighted by its splitting squared. The points that are equivalent to it, or nearly, have other axes, and over them all the share is 62%. Rashba's pattern makes up 4% of the spins' squared length, with the same weights."]}, "run_times": {"this_property": ["r²SCAN+SOC single point with band energies (10 atoms, 50 k-points, with a search for the band edges over many further k-points): 20 s on 16 vCPUs (Intel Xeon)."]}}